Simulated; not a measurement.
{"formula": "YN", "space_group": "Fm-3m", "property": "core-level binding energy in X-ray photoemission", "of": {"line": "Y 3d5/2"}, "method": {"name": "HSE06 without the valence electrons' spin–orbit coupling, with a core electron taken out of one atom in a supercell of 32 atoms, and the valence electrons relaxed (ΔSCF)", "program": "dft", "known_error": "In our tests without moments, this calculation in HSE06 put 15 measured lines of elements past Ti too low by 0.4 to 2.8 eV, so only differences between one element's crystals should be set against measurements."}, "notes": ["The hole leaves the supercell charged. The DFT code adds 0.28 eV for its periodic images, with the electrons' permittivity of 9.6 that it gives in r²SCAN.", "Counted from the valence band's top, an energy tells as much of that top as of the atom's charge, and a spectrum that is counted from the Fermi level would lie higher.", "The energies are the calculation's own, with no measured line to set their scale. In the supercell, the DFT code's search for a lower state of the electrons was off. Satellites, vibrations and surfaces are left out."], "values": {"binding_energy_from_the_valence_band_top_eV": 153.59, "counted_from": "the valence band's top"}, "structure": {"cell": {"a": 4.896}, "sites": [["Y", "4a", 0, 0, 0], ["N", "4b", 0.5, 0.5, 0.5]], "relaxed_in": "r²SCAN", "starting_structure": "a measured one from the Crystallography Open Database"}, "ground_state": {"method": "r²SCAN", "program": "dft", "energy_above_hull_meV_per_atom": 0, "magnetic_order": "none"}, "notes_on_the_results": {"notes": ["The same calculation in plain r²SCAN gives 155.33 eV. Part of that difference is the core's own, and alike in all of the element's crystals.", "The remaining notes are on the crystal's structure and ground state.", "At its size, the gap in r²SCAN is typically 20 to 40% too narrow, by our tests, and can be under half the real one."]}, "run_times": {"this_property": ["HSE06 single point (2 atoms, 432 k-points): 8 s on 16 vCPUs (AMD EPYC).", "r²SCAN DFPT permittivity and Born charges with their ground state (2 atoms, 10×10×10 k-mesh, 15×15×15 k-mesh for the density and further k-points of its own for the field's response): 8 s on 4 vCPUs (AMD EPYC).", "pydefect, image-charge correction: 1 s on 4 vCPUs (Intel Xeon).", "HSE06 ΔSCF core-level binding energy from a ground state and a spin-polarised core-hole run (32 atoms, 3×3×3 k-mesh): 2.6 min on 16 vCPUs (AMD EPYC).", "r²SCAN single point (2 atoms, 432 k-points): 7 s on 4 vCPUs (Intel Xeon).", "r²SCAN ΔSCF core-level binding energy from a ground state and a spin-polarised core-hole run (32 atoms, 3×3×3 k-mesh): 11 s on 16 vCPUs (AMD EPYC).", "Together these used 47 vCPU-minutes."]}}